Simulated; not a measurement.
{"formula": "Ba2CoTaO6", "space_group": "I4/mmm", "property": "orbital make-up of the electronic states", "method": {"name": "r²SCAN+U (U = 2.3 eV on Co), with Löwdin's projections of the states", "program": "our DFT code", "known_error": "In our tests on eleven compounds of Cr to Ni, VASP's U, which acts on other orbitals than our DFT code's, gave the d states 1 to 9 points more of the valence edge, in one made the lowest empty state another band's, and moved the d states' centre up by up to 0.4 eV and the anion's p down by up to 0.6 in the five where those were compared, while another choice of orbitals often changes a share by 10 to 60% of itself."}, "notes": ["Our DFT code projects the states on free atoms' orbitals, made orthogonal by Löwdin's method, and our own script averages over energy, so counts and shares are approximate.", "A shell's centre is the mean energy of the middle 80% of its filled states, over all its element's atoms, and its marks are the means around their 10% and 90% points. Its count includes its share of the bonds, so a formally empty shell has one too.", "What a shell has below the lowest energy that is counted, as in the 2s bands of N, O and F, is left out, so its count can be short.", "Energies are from the valence-band top, and states are counted down to −12 eV, or −17 for Ba 5p. A shell may have gaps between its marks, so its centre is a mean and needn't be a level. Weight in a distant band can pull a mark far out, and the centre too.", "The U lowers the filled states of the shell that it acts on and raises the empty ones, so these figures depend on its size.", "The shares of the highest filled and the lowest empty state are means over any states that are degenerate with them. Those within 0.3 eV can differ, since a flatter band nearby can outweigh that state.", "The rest of the states lies in shells that aren't named, such as most elements' outer s, or in no orbital, as between the atoms. Most metals' empty p shells aren't projected on, so their neighbours' counts and shares take in part of that weight.", "The empty d shell of Ba is projected on for the shares, and not for the counts.", "The d shell of Ba is wide enough to take in part of the neighbours' states, so its weight in the filled states can be too high.", "These states are calculated without spin–orbit coupling, which would split Ba 5p and Ta 5d.", "The remaining notes are on the crystal's structure and ground state.", "In our tests on oxides, the gap in r²SCAN with a U missed measured ones by 0.5 eV on average, and was about as often too wide as too narrow.", "r²SCAN+U can choose the wrong magnetic order, or give one to a crystal that really has none.", "With a U, an order of the d orbitals can distort a crystal far more than it really does."], "caution": "The crystal's structure or ground state is in some doubt; see the notes after the results.", "values": {"filled_shells": {"Ba 5p": {"electrons_per_atom": 5.9, "centre_eV": -10.2, "lower_mark_eV": -10.5, "upper_mark_eV": -8.5}, "Co 3d": {"electrons_per_atom": 6.8, "centre_eV": -4.74, "lower_mark_eV": -6.6, "upper_mark_eV": -1.3}, "Ta 5d": {"electrons_per_atom": 2.4, "centre_eV": -3.35, "lower_mark_eV": -5.9, "upper_mark_eV": -2.1}, "O 2p": {"electrons_per_atom": 5.1, "centre_eV": -1.97, "lower_mark_eV": -4.5, "upper_mark_eV": -0.4}}, "shares_within_0.3_eV_of_the_valence_band_top_percent": {"O 2p": 90, "Co 3d": 6, "Ba 5d": 1, "Ta 5d": 1, "the rest": 2}, "shares_within_0.3_eV_of_the_conduction_band_bottom_percent": {"Co 3d": 81, "O 2p": 14, "Ta 5d": 3, "Ba 5d": 1, "the rest": 1}, "shares_of_the_highest_filled_state_percent": {"O 2p": 89, "Co 3d": 7, "Ta 5d": 1, "the rest": 3}, "shares_of_the_lowest_empty_state_percent": {"Co 3d": 81, "O 2p": 11, "Ta 5d": 6, "Ba 5d": 2, "the rest": 1}}, "structure": {"cell": {"a": 5.816, "c": 7.873}, "sites": [["Ba", "4d", 0, 0.5, 0.25], ["Co", "2a", 0, 0, 0], ["Ta", "2b", 0, 0, 0.5], ["O", "4e", 0, 0, 0.2427], ["O", "8h", 0.259, 0.259, 0]], "relaxed_in": "r²SCAN+U (U = 2.3 eV on Co)", "starting_structure": "a calculated one from the Materials Project"}, "ground_state": {"method": "r²SCAN+U", "program": "our DFT code", "energy_above_hull_meV_per_atom": 27, "magnetic_order": "antiferromagnetic", "kind_of_order_is_decided_in_this_method": false}, "notes_on_the_results": {"notes": ["The highest energy at which Ba 5p holds most of the states is −9.83 eV, and the next band begins 2.90 eV above that.", "The remaining notes are on the crystal's structure and ground state.", "The crystal's relaxation began in space group Fm-3m with 10 atoms in the primitive cell, and didn't keep that symmetry.", "The crystal lies 27 meV per atom above another structure of this formula, one built by analogy with a form of Ba₂CrTaO₆, in space group P6_3/mmc.", "The electrons with a U may settle in several states, and this is the lowest that a search found in this cell."]}, "run_times": {"this_property": ["Our DFT code, r²SCAN+U single point with density of states, 2 runs (20 atoms, 75 k-points, 726-point k-mesh for the density of states, spin-polarised): 3.0 to 3.3 min each on 16 vCPUs (Intel Xeon).", "Of these, the runs added for the analysis of the shells (methods run: r²SCAN+U) used 53 vCPU-minutes.", "Of these, the runs added for the analysis of the band edges (methods run: r²SCAN+U) used 48 vCPU-minutes.", "A calculation may also rest on runs that weren't added for it."]}}